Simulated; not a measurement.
{"formula": "NaRhUSe3", "space_group": "Cmcm", "property": "Bader charges", "method": {"name": "r²SCAN, with Bader's analysis of the density", "program": "our DFT code", "known_error": "In our tests on over 100 crystals, our DFT code's and VASP's mean charges of an element differed by 0.01 e in the median, and by about 0.3 e at most, in perchlorates, where our DFT code's match a calculation with all the electrons."}, "notes": ["Sites are numbered by element in the order of the structure's list, and are given only where an element's atoms differ by 0.05 e or more.", "A Bader charge is not an oxidation state: in a salt it's usually smaller, and in an alloy it also counts how the atoms share the space.", "Our own script averages the atoms' charges, and gives any maximum of the density on a bond between two like atoms of a non-metal or metalloid to those atoms.", "Electrons between the atoms, as in an electride, count as an atom's unless the density has a maximum there.", "The values leave out spin–orbit coupling.", "The remaining notes are on the crystal's structure and ground state.", "A partly filled 5f shell has several states in r²SCAN, and a calculation can end in one that is up to 0.1 eV per atom above the lowest, with another gap and another ranking of the magnetic orders.", "The ground state's moments on uranium are the spins alone, without the orbital moments that spin–orbit coupling brings. The real moments on uranium, and their order, may be quite different, or they may vanish.", "r²SCAN puts the filled 5f levels of uranium too high and the empty ones too low, which can close a gap.", "r²SCAN can give a metal moments that are too large, or that the real one lacks, and can choose the wrong order."], "caution": "The crystal's structure or ground state is in some doubt; see the notes after the results.", "structure": {"cell": {"a": 3.788, "b": 14.384, "c": 10.378}, "sites": [["Na", "4c", 0, 0.2372, 0.25], ["Rh", "4c", 0, 0.5223, 0.25], ["U", "4a", 0, 0, 0], ["Se", "4c", 0, 0.914, 0.25], ["Se", "8f", 0, 0.3616, 0.5675]], "relaxed_in": "r²SCAN", "starting_structure": "a calculated one from the Alexandria database"}, "values": {"mean_charges_e": {"Na": 0.88, "Rh": -0.16, "U": 1.83, "Se": -0.85}, "charges_of_unlike_sites_e": {"Se1": -0.69, "Se2": -0.93}, "mean_basin_volumes_Å3": {"Na": 10.1, "Rh": 19.3, "U": 19.4, "Se": 30.8}}, "ground_state": {"method": "r²SCAN", "program": "our DFT code", "energy_above_hull_meV_per_atom": 108, "magnetic_order": "antiferromagnetic", "kind_of_order_is_decided_in_this_method": false}, "notes_on_the_results": {"notes": ["The remaining notes are on the crystal's structure and ground state.", "The magnetic order is undecided, since the lowest states are too close to rank with confidence."]}, "run_times": {"this_property": ["Our DFT code, r²SCAN single point with Bader charges (24 atoms, 216 k-points, spin-polarised): 2.8 min on 16 vCPUs (Intel Xeon)."]}}